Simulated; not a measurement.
{"formula": "NbMnB3", "space_group": "Cmcm", "property": "magnetic moments under pressure", "method": {"name": "r²SCAN, from cells of slightly less and more volume with the shape and atoms relaxed, at 0 K", "program": "dft", "known_error": "In our tests of r²SCAN on three strongly magnetic metals, the net moment's fall with pressure was within 12% of the measured one in two of them, but three times too small in YFe₂, and in 29 crystals whose d ln m/d ln V was 1 or more, another meta-GGA found no magnetic order in half, and typically differed by a factor of two in the rest."}, "notes": ["The remaining notes are on the crystal's structure and ground state.", "r²SCAN can give a metal moments that are too large, or that the real one lacks, and can choose the wrong order."], "values": {"log_moment_slope_with_log_volume": 1.74, "hydrostatic_bulk_modulus_GPa": 258}, "structure": {"cell": {"a": 3.209, "b": 18.317, "c": 3.054}, "sites": [["Nb", "4c", 0, 0.0738, 0.25], ["Mn", "4c", 0, 0.7941, 0.25], ["B", "4c", 0, 0.3747, 0.25], ["B", "4c", 0, 0.4752, 0.25], ["B", "4c", 0, 0.677, 0.25]], "relaxed_in": "r²SCAN", "starting_structure": "a calculated one from the Open Quantum Materials Database"}, "ground_state": {"method": "r²SCAN", "program": "dft", "energy_above_hull_meV_per_atom": 3, "magnetic_order": "antiferromagnetic"}, "notes_on_the_results": {"notes": ["With 2% less and more volume (steps of 0.02 in ln V), and the shape and atoms relaxed, in the same magnetic order, the pressure changes by +5.37 and −4.93 GPa, which is a bulk modulus of 258 GPa. Each 1% of volume changes a by 0.39%, b by 0.33% and c by 0.28%.", "The integral of the spin density's size, which is 0.57 μB per atom, changes by −3.54% when squeezed and by +3.42% when stretched, so d ln m/d ln V is 1.74."]}, "run_times": {"this_property": ["r²SCAN relaxation in a fixed cell, 6 runs (20 atoms, 484 k-points, spin-polarised): from 11 s (1 step) to 86 s (5 steps) on 16 vCPUs, summing to 4.0 min."]}}